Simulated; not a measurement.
{"formula": "Y3InO6", "space_group": "R-3", "property": "Raman spectrum", "method": {"name": "harmonic modes at Γ, from force constants, Born charges and Raman tensors by perturbation theory in r²SCAN, with Placzek's formula for a powder's areas at 532 nm and 300 K, off resonance", "program": "The DFT code, with our own scripts for the modes, their symmetries and their areas", "known_error": "In our tests on 40 insulators, half of 110 measured Raman lines were met within 1.4%, and nine in ten within 7%; the line of largest area was the one that is measured strongest in 8 of 10 crystals (whose spectra we took from memory), and no efficiency was set against a measured one."}, "notes": ["Strongest means of largest area. Widths aren't calculated, and a narrow line may stand taller.", "Only a few kinds of bond are examined in naming a mode's motion, so it may also stretch others.", "The remaining notes are on the crystal's structure and ground state.", "The gap in r²SCAN is typically 20 to 30% too narrow, by our tests."], "caution": "Some of these results are doubtful; see the notes after them.", "values": {"lines_allowed_by_symmetry": 18, "strongest_line_cm-1": 437, "strongest_line_percent_of_area": 16, "strongest_line_efficiency_1e-9_per_cm_per_sr": 44, "total_efficiency_1e-9_per_cm_per_sr": 280, "lines": [{"frequency_cm-1": 149, "symmetry": "Ag", "area_percent_of_strongest": 10, "kinetic_energy_and_motion": "Y 94%"}, {"frequency_cm-1": 166, "symmetry": "Eg", "area_percent_of_strongest": 11, "kinetic_energy_and_motion": "Y 94%"}, {"frequency_cm-1": 180, "symmetry": "Ag", "area_percent_of_strongest": 25, "kinetic_energy_and_motion": "Y 98%"}, {"frequency_cm-1": 201, "symmetry": "Eg", "area_percent_of_strongest": 36, "kinetic_energy_and_motion": "Y 88%"}, {"frequency_cm-1": 241, "symmetry": "Ag", "area_percent_of_strongest": 3, "kinetic_energy_and_motion": "Y 94%"}, {"frequency_cm-1": 254, "symmetry": "Eg", "area_percent_of_strongest": 35, "kinetic_energy_and_motion": "O 59%, Y 41%"}, {"frequency_cm-1": 267, "symmetry": "Eg", "area_percent_of_strongest": 42, "kinetic_energy_and_motion": "Y 60%, O 40%"}, {"frequency_cm-1": 299, "symmetry": "Ag", "area_percent_of_strongest": 28, "kinetic_energy_and_motion": "O 99%; stretches Y–O"}, {"frequency_cm-1": 328, "symmetry": "Eg", "area_percent_of_strongest": 82, "kinetic_energy_and_motion": "O 92%"}, {"frequency_cm-1": 359, "symmetry": "Eg", "area_percent_of_strongest": 40, "kinetic_energy_and_motion": "O 97%; stretches Y–O"}, {"frequency_cm-1": 367, "symmetry": "Ag", "area_percent_of_strongest": 71, "kinetic_energy_and_motion": "O 97%; stretches Y–O"}, {"frequency_cm-1": 373, "symmetry": "Ag", "area_percent_of_strongest": 13, "kinetic_energy_and_motion": "O 95%; stretches Y–O"}, {"frequency_cm-1": 404, "symmetry": "Ag", "area_percent_of_strongest": 23, "kinetic_energy_and_motion": "O 99%; stretches Y–O"}, {"frequency_cm-1": 437, "symmetry": "Eg", "area_percent_of_strongest": 100, "kinetic_energy_and_motion": "O 98%; stretches Y–O"}, {"frequency_cm-1": 472, "symmetry": "Eg", "area_percent_of_strongest": 70, "kinetic_energy_and_motion": "O 99%; stretches Y–O"}, {"frequency_cm-1": 561, "symmetry": "Eg", "area_percent_of_strongest": 9, "kinetic_energy_and_motion": "O 98%; stretches Y–O"}, {"frequency_cm-1": 579, "symmetry": "Ag", "area_percent_of_strongest": 22, "kinetic_energy_and_motion": "O 98%; stretches In–O and Y–O"}, {"frequency_cm-1": 614, "symmetry": "Ag", "area_percent_of_strongest": 25, "kinetic_energy_and_motion": "O 99%; stretches In–O and Y–O"}], "optical_modes_by_where_symmetry_allows_them": {"Raman": "9Ag + 9Eg", "infrared": "10Au + 10Eu"}, "mean_electronic_permittivity": 3.8}, "structure": {"cell": {"a": 9.52, "c": 11.063}, "sites": [["Y", "18f", 0.0407, 0.2665, 0.2065], ["In", "3a", 0, 0, 0], ["In", "3b", 0, 0, 0.5], ["O", "18f", 0.0267, 0.2136, 0.4028], ["O", "18f", 0.028, 0.1872, 0.8752]], "relaxed_in": "r²SCAN", "starting_structure": "a calculated one from the Alexandria database"}, "ground_state": {"method": "r²SCAN", "program": "dft", "energy_above_hull_meV_per_atom": 9, "magnetic_order": "none"}, "notes_on_the_results": {"notes": ["The line at 328 cm⁻¹ is 82% as strong as the strongest, so a small error could make them change places.", "For the three strongest lines, the sites with at least 15% of the kinetic energy are: O2 (66%) and O1 (32%) in the Eg line at 437 cm⁻¹; O1 (64%) and O2 (28%) in the Eg line at 328 cm⁻¹; O1 (67%) and O2 (31%) in the Ag line at 367 cm⁻¹. An element's sites are numbered in the structure's order.", "A separate calculation of its harmonic spectrum, by frozen waves, found no imaginary mode at its own wavevectors.", "The remaining notes are on the crystal's structure and ground state.", "Learned potentials relaxed some other structures of this formula and put them higher, and DFT didn't calculate them, so one may still be lower."]}, "run_times": {"this_property": ["r²SCAN DFPT Γ-point phonons, permittivity and Born charges with their ground state (20 atoms, 32 k-points, further k-points of its own for the field's response): 24 s on 16 vCPUs (AMD EPYC).", "r²SCAN DFPT Raman tensors and χ⁽²⁾ with their ground state (20 atoms, 3×3×3 k-mesh, further k-points of its own for the field's response): 70 s on 16 vCPUs (AMD EPYC).", "Together these used 25 vCPU-minutes."]}}